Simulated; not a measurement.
{"formula": "Er5Pt2Bi", "space_group": "I4/mcm", "property": "relaxed structure and formation energy", "method": {"name": "r²SCAN", "program": "our DFT code", "known_error": "On compounds of trivalent lanthanides with 4f in the core in our tests, it missed measured volumes by 1.5% and five formation enthalpies by 0.1 eV per atom on average. Its competing phases and elements may have used one too. Put on one zero, their energies agreed within 0.13 meV per atom in nine of ten, but about one magnetic run in fifty ended in another state."}, "notes": ["A learned potential took the relaxation's first steps, and DFT finished it. No distortion of lower symmetry was looked for, except any that an order of spins or orbitals brings, so the crystal may be unstable against one.", "The values with spin–orbit coupling rest on a further run, with no atom moved. All the others leave it out. In our tests on six compounds, our DFT code and VASP differed by 0.01 eV per atom on average in the coupling's effect on the formation energy. The coupling's change in the states at the Fermi level is from a coarse mesh of k-points, which in our tests left it up to 0.06 per eV per atom off.", "The hull is built from a list of measured and predicted phases of these elements, in the same method. Most of those were relaxed by a learned potential and then loosely by DFT, which in a few left the potential's cell as it was.", "The states at the Fermi level are averaged over about 0.1 eV.", "A label such as Er1 counts that element's sites, in the structure's order.", "Our list of phases has no other structure of this formula, so none was compared.", "Er is calculated as trivalent, with its 4f electrons held in the core, so their moment and levels are left out. Its PAW file is pslibrary's, regenerated with an added f projector that was set by agreement with VASP.", "Its values with spin–orbit coupling are our DFT code's without it, plus the changes that VASP finds in r²SCAN, since our DFT code can't add it with our PAW files that hold 4f electrons in the core."], "values": {"formation_energy_eV_per_atom": -1.052, "energy_above_hull_meV_per_atom": 14, "band_gap_eV": 0.0, "states_at_fermi_level_per_eV_per_atom": 0.73, "unenhanced_sommerfeld_coefficient_mJ_per_K2_per_mol_of_atoms": 1.73, "density_g_per_cm3": 11.85, "volume_Å3_per_atom": 25.15, "magnetic_order_without_4f_moments": "none", "formation_energy_with_spin_orbit_eV_per_atom": -1.038, "band_gap_with_spin_orbit_eV": 0.0, "states_at_fermi_level_with_spin_orbit_per_eV_per_atom": 0.71, "dimensions_of_bonding": 3, "is_polar": false, "nearest_neighbours_Å": {"Er–Pt": 2.9, "Er–Bi": 3.3}, "neighbours": {"Er1": "4 Pt at 2.98 Å, 2 Bi at 3.38 Å and 8 Er at 3.45 Å", "Er2": "3 Pt (1 at 2.90 and 2 at 2.93 Å), 2 Bi at 3.30 Å and 5 Er at 3.38 to 3.71 Å", "Pt": "8 Er (2 at 2.90, 4 at 2.93 and 2 at 2.98 Å) and 1 Pt at 3.05 Å", "Bi": "10 Er (8 at 3.30 and 2 at 3.38 Å)"}, "lowest_mixture_of_other_formulas": [{"formula": "Er2Pt", "space_group": "Pnma", "share_of_atoms": 0.75, "formation_energy_eV_per_atom": -1.073, "structure_is_from": "the Materials Project"}, {"formula": "ErBi", "space_group": "Fm-3m", "share_of_atoms": 0.25, "formation_energy_eV_per_atom": -1.045, "structure_is_from": "the Materials Project"}], "energy_above_that_mixture_meV_per_atom": 14}, "structure": {"cell": {"a": 7.715, "c": 13.523}, "sites": [["Er", "4c", 0, 0, 0], ["Er", "16l", 0.1549, 0.6549, 0.1361], ["Pt", "8h", 0.3601, 0.8601, 0], ["Bi", "4a", 0, 0, 0.25]], "relaxed_in": "r²SCAN", "before_relaxation": {"source": "a calculated one from the Materials Project", "space_group": "I4/mcm", "cell": {"a": 7.709, "c": 13.61}, "sites": [["Er", "4c", 0, 0, 0], ["Er", "16l", 0.1551, 0.6551, 0.1356], ["Pt", "8h", 0.3601, 0.8601, 0], ["Bi", "4a", 0, 0, 0.25]]}}, "notes_on_the_results": {"notes": ["The formation energy is relative to hcp Er (with weak ferromagnetic 5d moments in r²SCAN; another order or stacking of that metal may lie slightly lower), fcc Pt and rhombohedral Bi.", "The relaxed crystal is itself among the listed phases, one from the Materials Project, and the Materials Project or the COD lists a sample in its space group.", "Formation energies here have false steps from one lanthanide to the next. The energy above the hull mostly cancels these steps. These calculations overstate the lanthanides' contraction. In our r²SCAN tests against measured cells, insulators' volumes were typically 2% too large with Pr or Nd and 1 to 2% too small with Dy to Tm, against 0.5% too large with Y, La or Lu.", "No lower state came from starting with parallel or opposed spins.", "In r²SCAN the crystal came out without moments, but a metal with much Er can have a lower state with weak 5d moments, as the element has. Its formation energy, and any height above the hull, would then be slightly too high."]}, "run_times": {"relaxation_and_ground_state": ["Our DFT code, r²SCAN single point, 4 runs (16 atoms): from 15 s (5×5×5 k-mesh, light settings) to 31 s (3×3×3 k-mesh, spin-polarised) on 4 vCPUs (AMD EPYC), summing to 94 s.", "Our DFT code, r²SCAN single point, 8 runs (spin-polarised, light settings): from 12 s (16 atoms, 5×5×5 k-mesh) to 48 s (32 atoms, 64 k-points) on 16 vCPUs (AMD EPYC), summing to 3.6 min.", "Our DFT code, r²SCAN relaxation (16 atoms, 5×5×5 k-mesh, 6 steps): 23 s on 16 vCPUs (AMD EPYC).", "Our DFT code, r²SCAN single point with band energies (16 atoms, 5×5×5 k-mesh, bands at 70 k-points): 17 s on 16 vCPUs (AMD EPYC)."]}}